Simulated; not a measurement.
{"formula": "ScRu2In", "space_group": "Cm", "property": "band gap", "method": {"name": "HSE06, without phonons or spin–orbit coupling", "program": "dft", "known_error": "In our tests HSE06 closed several narrow gaps, of up to 0.3 eV, and an optical one of 0.75 eV. A zero can also be false where the real crystal has a lower symmetry."}, "values": {"band_gap_eV": 0.0, "band_gap_with_spin_orbit_eV": null}, "structure": {"cell": {"a": 10.124, "b": 3.114, "c": 4.519, "beta": 111.14}, "sites": [["Sc", "2a", 0, 0, 0], ["Ru", "2a", 0.2436, 0, 0.8223], ["Ru", "2a", 0.5238, 0, 0.5038], ["In", "2a", 0.7766, 0, 0.3444]], "relaxed_in": "r²SCAN", "starting_structure": "a calculated one from the Alexandria database"}, "ground_state": {"method": "r²SCAN", "program": "dft", "energy_above_hull_meV_per_atom": 86, "band_gap_eV": 0.0, "magnetic_order": "none"}, "notes_on_the_results": {"notes": ["HSE06 with spin–orbit coupling wasn't run, since so plain a metal would have no gap with it either.", "The remaining notes are on the crystal's structure and ground state.", "Another structure of this formula, one built by analogy with a form of ScRu₂Ga, in space group Fm-3m, lies 9 meV per atom below the crystal."]}, "run_times": {"this_property": ["HSE06 single point with band energies (4 atoms, 243 k-points, bands at 12 k-points): 24 s on 16 vCPUs (Intel Xeon)."]}}